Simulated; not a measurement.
{"formula": "Rb6InP3S14", "space_group": "C2/c", "property": "spin–orbit splittings at the band edges", "method": {"name": "r²SCAN with spin–orbit coupling", "program": "dft", "known_error": "In our tests on 11 semiconductors with no atom heavier than tellurium, r²SCAN's split-off energies were typically 5% under the measured ones (in Carrier and Wei, arXiv:cond-mat/0403409), while its gaps are usually too narrow, and its spin splittings have had only one test against measurement (Sakano et al., arXiv:1205.3005)."}, "notes": ["The bands, and so the gap, were made self-consistent with spin–orbit coupling, with no atom moved.", "The crystal has an inversion, which with time reversal keeps every level twofold, so no band's spins are split.", "Coordinates of k are in the reciprocal axes of the conventional cell.", "The remaining notes are on the crystal's structure and ground state.", "The gap in r²SCAN+rVV10 is typically 20 to 30% too narrow, by our tests."], "values": {"r²SCAN_gap_without_the_coupling_eV": 2.42, "r²SCAN_gap_with_the_coupling_eV": 2.42, "valence_top_at": "Γ", "conduction_bottom_at": "near k = (0, 0.17, 0)", "valence_spin_splitting_meV": 0, "valence_spin_splitting_coefficient_α_eV_Å": 0, "conduction_spin_splitting_meV": 0, "conduction_spin_splitting_coefficient_α_eV_Å": 0}, "structure": {"cell": {"a": 19.552, "b": 10.961, "c": 12.952, "beta": 107.24}, "sites": [["Rb", "8f", 0.0932, 0.118, 0.0877], ["Rb", "8f", 0.1171, 0.3183, 0.4891], ["Rb", "8f", 0.215, 0.1143, 0.852], ["In", "4e", 0, 0.632, 0.25], ["P", "4e", 0, 0.943, 0.25], ["P", "8f", 0.1938, 0.4678, 0.8294], ["S", "8f", 0.0435, 0.1756, 0.66], ["S", "8f", 0.0428, 0.4803, 0.1288], ["S", "8f", 0.075, 0.0473, 0.3519], ["S", "8f", 0.1257, 0.3921, 0.239], ["S", "8f", 0.1302, 0.3747, 0.9052], ["S", "8f", 0.2325, 0.3621, 0.7343], ["S", "8f", 0.233, 0.0707, 0.5667]], "relaxed_in": "r²SCAN+rVV10", "starting_structure": "a measured one from the Crystallography Open Database"}, "ground_state": {"method": "r²SCAN+rVV10", "program": "dft", "energy_above_hull_meV_per_atom": 0, "magnetic_order": "none"}, "notes_on_the_results": {"notes": ["Without the coupling, neither edge is a threefold level that lies clear of the other bands, so no split-off energy is given."]}, "run_times": {"this_property": ["r²SCAN single point, 2 runs (48 atoms): 12 s (15 k-points) and 24 s (30 k-points) on 16 vCPUs (AMD EPYC).", "r²SCAN single point with band energies, 3 runs (48 atoms, 15 k-points): from 16 s (bands at 6 k-points) to 34 s (bands at 32 k-points) on 16 vCPUs, summing to 73 s.", "r²SCAN+SOC single point with band energies (48 atoms, 15 k-points, with a search for the band edges over many further k-points): 70 s on 16 vCPUs (AMD EPYC).", "Together these used 48 vCPU-minutes."]}}